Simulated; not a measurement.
{"formula": "Ba6Si2Bi", "space_group": "Immm", "property": "relaxed structure and formation energy", "method": {"name": "r²SCAN", "program": "dft", "known_error": "On alloys and other crystals with few anions or none in our tests, it missed measured formation enthalpies by 0.05 eV per atom and volumes by 1.5% on average. Its competing phases and elements may have used any of our builds. Put on one zero, their energies agreed within 0.13 meV per atom in nine of ten, but about one magnetic run in fifty ended in another state."}, "notes": ["A learned potential took the relaxation's first steps, and DFT finished it. No distortion of lower symmetry was looked for, except any that an order of spins or orbitals brings, so the crystal may be unstable against one.", "The values with spin–orbit coupling rest on a further run, with no atom moved and the spins started along c. All the others leave it out.", "The hull is built from a list of measured and predicted phases of these elements, in the same method. Most of those were relaxed by a learned potential and then loosely by DFT, which in a few left the potential's cell as it was.", "Without spin–orbit coupling, which lowers free atoms of Tl, Pb, Bi and Po, the cohesive energy is too high.", "The states at the Fermi level are averaged over about 0.1 eV.", "A label such as Ba1 counts that element's sites, in the structure's order.", "The formation energy is relative to bcc Ba, diamond Si and rhombohedral Bi.", "Our list of phases has no other structure of this formula, so none was compared."], "caution": "Some of these results are doubtful; see the notes after them.", "structure": {"cell": {"a": 10.938, "b": 11.558, "c": 11.922}, "sites": [["Ba", "8l", 0, 0.2866, 0.223], ["Ba", "8m", 0.201, 0, 0.1796], ["Ba", "8n", 0.2856, 0.3158, 0], ["Si", "4g", 0, 0.1083, 0], ["Si", "4i", 0, 0, 0.3969], ["Bi", "2b", 0, 0.5, 0.5], ["Bi", "2d", 0.5, 0, 0.5]], "relaxed_in": "r²SCAN", "before_relaxation": {"source": "a calculated one from the Alexandria database", "space_group": "Immm", "cell": {"a": 10.993, "b": 11.613, "c": 11.968}, "sites": [["Ba", "8l", 0, 0.2874, 0.2232], ["Ba", "8m", 0.2006, 0, 0.1803], ["Ba", "8n", 0.2858, 0.3158, 0], ["Si", "4g", 0, 0.1085, 0], ["Si", "4i", 0, 0, 0.3969], ["Bi", "2b", 0, 0.5, 0.5], ["Bi", "2d", 0.5, 0, 0.5]]}}, "values": {"formation_energy_eV_per_atom": -0.589, "energy_above_hull_meV_per_atom": 54, "cohesive_energy_eV_per_atom": 3.24, "band_gap_eV": 0.0, "states_at_fermi_level_per_eV_per_atom": 0.27, "unenhanced_sommerfeld_coefficient_mJ_per_K2_per_mol_of_atoms": 0.64, "density_g_per_cm3": 4.8, "volume_Å3_per_atom": 41.86, "magnetic_order": "ferromagnetic", "kind_of_order_is_decided_in_this_method": false, "net_moment_μB_per_formula_unit": 0.76, "formation_energy_with_spin_orbit_eV_per_atom": -0.583, "band_gap_with_spin_orbit_eV": 0.0, "states_at_fermi_level_with_spin_orbit_per_eV_per_atom": 0.27, "dimensions_of_bonding": 3, "is_polar": false, "nearest_neighbours_Å": {"Si–Si": 2.46, "Ba–Si": 3.31, "Ba–Bi": 3.63}, "neighbours": {"Ba1": "2 Si at 3.36 and 3.91 Å, 2 Bi at 3.63 and 4.12 Å and 8 Ba at 4.01 to 4.26 Å", "Ba2": "3 Si (2 at 3.31 and 1 at 3.40 Å), 1 Bi at 3.91 Å and 10 Ba at 4.01 to 4.40 Å", "Ba3": "3 Si (2 at 3.40 and 1 at 3.94 Å), 2 Bi at 3.78 and 4.34 Å and 9 Ba at 4.12 to 4.38 Å", "Si1 and Si2": "1 Si at 2.46 to 2.50 Å and 8 Ba (6 at 3.31 to 3.40 and 2 at 3.91 to 3.94 Å)", "Bi1": "12 Ba (4 at 3.91, 4 at 4.12 and 4 at 4.34 Å) [icosahedron]", "Bi2": "8 Ba (4 at 3.63 and 4 at 3.78 Å) [cube]"}, "lowest_mixture_of_other_formulas": [{"formula": "Ba2Si", "space_group": "Pnma", "share_of_atoms": 0.5, "formation_energy_eV_per_atom": -0.448, "structure_is_from": "the Materials Project"}, {"formula": "Ba5SiBi2", "space_group": "Pnma", "share_of_atoms": 0.444, "formation_energy_eV_per_atom": -0.942, "structure_is_by_analogy": true}, {"formula": "Ba", "share_of_atoms": 0.056}], "energy_above_that_mixture_meV_per_atom": 54}, "notes_on_the_results": {"notes": ["The magnetic order is undecided, since the lowest states are too close to rank with confidence. DFT often gives a metal weak moments that the real one lacks, so this one's may not be real.", "It has no gap, as the valence and conduction bands overlap, by at least 0.46 eV.", "With spin–orbit coupling it has no gap, as the valence and conduction bands, of both spins together, overlap by at least 0.39 eV. Without it there is none, as they overlap by at least 0.41 eV. The two overlaps come from different k-points, so a change in them needn't all be the coupling's."]}, "run_times": {"relaxation_and_ground_state": ["The learned potential PET-MAD, first guess at the structure, which DFT may not use (18 atoms): 14 s on 4 vCPUs (AMD EPYC).", "r²SCAN single point (18 atoms, 16 k-points, spin-polarised): 30 s on 4 vCPUs (AMD EPYC).", "r²SCAN single point, 9 runs (18 atoms, 72 k-points, light settings): from 9 s to 3.0 min (spin-polarised) on 16 vCPUs (AMD EPYC), summing to 8.9 min.", "r²SCAN relaxation, 3 runs (18 atoms): from 22 s (5×5×5 k-mesh, 4 steps) to 68 s (72 k-points, spin-polarised, 7 steps) on 16 vCPUs (AMD EPYC), summing to 2.3 min.", "r²SCAN single point with band energies, 3 runs (18 atoms, 5×5×5 k-mesh, spin-polarised): from 46 s (bands at 35 k-points) to 70 s (bands at 70 k-points) on 16 vCPUs (AMD EPYC), summing to 2.8 min.", "r²SCAN single point with density of states (18 atoms, 3×3×3 k-mesh, 6×6×6 k-mesh for the density of states, spin-polarised): 31 s on 16 vCPUs (AMD EPYC).", "r²SCAN+SOC single point with density of states (18 atoms, 3×3×3 k-mesh, 6×6×6 k-mesh for the density of states): 83 s on 16 vCPUs (AMD EPYC).", "r²SCAN+SOC single point with band energies (18 atoms, 3×3×3 k-mesh, bands at 19 k-points): 58 s on 16 vCPUs (AMD EPYC).", "Together these used 4.6 vCPU-hours."]}}